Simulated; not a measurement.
{"formula": "Ta4GaAlB2", "space_group": "P-6m2", "property": "optical response and colour of a metal", "method": {"name": "r²SCAN", "program": "dft", "known_error": "In our tests on 21 metals, its reflectance near 633 nm missed the measured one by 4 percentage points in the median, but by 19 to 28 in copper, TiN and AuAl₂, and in an earlier test by 38 in VN."}, "notes": ["The spectrum is that of independent particles, without local fields or spin–orbit coupling. The free electrons' damping isn't calculated, but taken as 0.1 eV. The transitions between bands are smeared by 0.1 eV, and their lifetimes, which would smooth peaks and dips, are left out.", "A reflectance is a flat surface's at normal incidence, and the colour is that of its mirror reflection in daylight. They and ε are means over polarisations. The film is free-standing and has that mean ε, and the sunlight is AM1.5G. The sphere is far smaller than the wavelength, and a value for a range is a mean over photon energy. The dip is the lowest clear local minimum from 390 to 750 nm, and its place is only rough.", "The lowest plasmon is taken as the first energy at which ε₁ rises through zero with an ε₂ under 2, or under 5 if that zero is sharp. The strongest peak of energy loss can lie far higher. Over 8 eV ε₁ often grazes zero, so the plasmon can be many eV wide, and another zero could have counted. Its energy hasn't been tested against measurement."], "values": {"unscreened_plasma_energy_of_free_electrons_eV": 3.81, "least_unscreened_plasma_energy_over_polarisations_eV": 3.36, "polarisation_of_plasmon_and_onset": "across c", "lowest_plasmon_eV": 20.64, "interband_onset_eV": null, "reflectance_percent": {"450 nm": 42, "550 nm": 45, "633 nm": 47, "650 nm": 47}, "permittivity_at_633_nm": {"ε1": 4.8, "ε2": 16}, "dip_in_reflectance": {"wavelength_nm": 440, "reflectance_percent": 41}, "interband_ε2": {"0.5 eV": 33, "0.75 eV": 26, "1 eV": 25, "1.25 eV": 24, "1.5 eV": 22, "2 eV": 16, "3 eV": 14, "5 eV": 11}, "colour_CIELAB": {"L*": 73, "a*": 0, "b*": 4, "C*": 4}, "sunlight_absorbed_by_an_opaque_piece_percent": 49, "daylight_through_a_10_nm_film_percent": 28, "width_of_hyperbolic_range_eV": 0.0, "absorption_of_a_small_sphere_in_water_um2_per_um3": {"400 to 700 nm": 12, "700 to 1350 nm": 5.6}, "mean_interband_ε2_from_800_to_2500_nm": 25}, "structure": {"cell": {"a": 3.173, "c": 13.695}, "sites": [["Ta", "2g", 0, 0, 0.3395], ["Ta", "2h", "1/3", "2/3", 0.1559], ["Ga", "1a", 0, 0, 0], ["Al", "1d", "1/3", "2/3", 0.5], ["B", "2i", "2/3", "1/3", 0.2472]], "relaxed_in": "r²SCAN", "starting_structure": "a calculated one from the Open Quantum Materials Database"}, "ground_state": {"method": "r²SCAN", "program": "dft", "energy_above_hull_meV_per_atom": 96, "magnetic_order": "none"}, "notes_on_the_results": {"notes": ["The free electrons' plasma energy is 3.81 eV (4.0 across c and 3.4 along c). The plasmon is given for light polarised across c, where the crystal conducts best. That polarisation's ε₁ first rises through zero at 0.80 eV, but with an ε₂ of 34 that is too damped to count as a plasmon. The lowest zero that is sharp, or has little loss, is the plasmon at 20.64 eV.", "Up to 8 eV, the mean ε₂ of the transitions between bands has a local peak of 18 at 3.6 eV. For light polarised across c, the ε₂ of the transitions between bands is already over 1 at 0.3 eV, the lowest energy that is looked at, so no onset is given. A clear window, in which it stays under 1 just above the plasmon, is looked for only where the plasmon lies under 5 eV.", "At 633 nm, depending on the polarisation, it reflects 48% across c and 43% along c, a contrast of 6 points by the unrounded values.", "The absorption of a small sphere of it in water has no strong, clear peak between 0.5 and 5 eV, but rises to 44 μm² per μm³ by 5 eV. The sphere's plasmon needs ε₁ near −3.5 and a small ε₂.", "From 5.35 eV to 6.52 eV, ε₁ is negative for one polarisation and positive for another, and that is the widest of several such stretches. But to count as hyperbolic it has to be larger in size than ε₂ in both, and no such range is 0.05 eV wide. Within that stretch it comes nearest at 5.62 eV, where ε is −2.0 + 11i across c and 1.8 + 10i along c."]}, "run_times": {"this_property": ["r²SCAN single point with independent-particle optics (8 atoms, 784 k-points, 96 bands, k·p interpolation between the k-points): 74 s on 4 vCPUs (Intel Xeon)."]}}